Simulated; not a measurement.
{"material": "amorphous Zr₀.₈Ca₀.₂O₁.₈ on GaN", "family": "amorphous insulators on GaN and silicon carbide", "design": {"channel": "GaN", "host": "Zr", "guest": "Ca", "share": 0.2, "nitrogen": 0}, "what": "one cell of amorphous Zr₀.₈Ca₀.₂O₁.₈", "formula": "Ca7Zr28O63", "method": "Quenched from the melt with the learned potential PET-MAD, which also gave the vibrations, and relaxed with its cell in r²SCAN (our DFT code). The gap with vibrations is from one snapshot, so its difference from the gap at rest is noisy. A gap is at Γ. It passes over one filled level for every 20 anions, and up to as many empty ones that are spread over fewer than ten atoms. The optical permittivity is from r²SCAN in VASP.", "check_against_measurements": {"summary": "Barriers for holes were compared with 18 photoemission values from three groups, mostly of simple oxides on GaN. A change of insulator within one group's values was 0.63 eV off, against 1.03 eV for predicting no change, but among the metal oxides alone it was hardly better than predicting no change. Barriers for electrons failed the same check (1.6 eV off, no better than no change), and oxynitrides, the interface's own dipole and the other properties are unchecked.", "properties": {"barrier for holes": {"bar": "missed, with an error in a change of 0.63 eV, where 0.5 was allowed and predicting no change gives 1.03", "least_change_taken_as_resolved": "0.65 eV"}}, "failed": {"barrier for electrons": "an error in a change of 1.63 eV, against a bar of 0.50 and 1.60 for predicting no change"}}, "known_limit": "Against 12 measured cases on GaN and SiC, ten of this method's conduction edges were within about 0.8 eV, as often high as low. MgO's was about 3 eV too low, and that of an oxide of Al and Ti 1.5 eV too high. So a change in the barrier for electrons between insulators was no better than predicting none.", "caveats": ["By our own rule, a cell is partly crystallised if its cations' strongest Bragg peak is over half a perfect crystal's. Glassy ones have 0.15 to 0.4 of it, and some lie between.", "The hybrid's gaps of these glasses can miss those of real films by about 2 eV either way. Silica's is 9.9 eV against a measured 8.9 (Afanas'ev and Stesmans, 2000), and MgO's barriers on GaN are 2.3 eV for holes and 0.1 for electrons, against a measured 1.2 and 2.8 (Supardan and colleagues, 2019)."], "quench_ps": 14.7, "partly_crystallised": false, "density_g_cm3": 4.706, "optical_permittivity_zz": 4.032, "gap_ev": {"r2scan": 4.272, "hse06": 5.353, "dielectric_dependent_pbe0": 6.102, "dielectric_dependent_pbe0_with_vibrations": 6.023}, "cations": {"Ca": {"anions_around": 6.143, "median_bond_angstrom": 2.373}, "Zr": {"anions_around": 6.179, "median_bond_angstrom": 2.115}}, "largest_force_left_ev_angstrom": 0.033, "structure_from_learned_potential": {"lattice_angstrom": [[11.094, 0.0, 0.0], [0.0, 11.094, 0.0], [0.0, 0.0, 11.094]], "sites_fractional": [["O", 0.623, 0.5754, 0.1069], ["Zr", 0.3169, 0.2306, 0.1481], ["Ca", 0.713, 0.6115, 0.308], ["O", 0.1265, 0.9726, 0.9613], ["Zr", 0.8796, 0.7763, 0.0609], ["Zr", 0.2815, 0.0494, 0.3887], ["O", 0.2364, 0.7747, 0.844], ["O", 0.9618, 0.8863, 0.1908], ["Zr", 0.2974, 0.7051, 0.0039], ["O", 0.2051, 0.8103, 0.1265], ["O", 0.9083, 0.5435, 0.6279], ["O", 0.9164, 0.7688, 0.4815], ["O", 0.9617, 0.5026, 0.8554], ["O", 0.661, 0.4582, 0.4933], ["Zr", 0.9832, 0.248, 0.2831], ["Zr", 0.8383, 0.6282, 0.7913], ["O", 0.4893, 0.1753, 0.0966], ["O", 0.5956, 0.396, 0.2522], ["O", 0.7511, 0.7808, 0.1911], ["Ca", 0.6632, 0.1067, 0.5369], ["O", 0.1197, 0.8016, 0.6383], ["Zr", 0.4355, 0.9746, 0.7298], ["O", 0.5865, 0.2076, 0.3868], ["O", 0.7542, 0.7554, 0.6977], ["O", 0.9554, 0.772, 0.8714], ["O", 0.2871, 0.049, 0.1782], ["O", 0.6248, 0.7485, 0.4391], ["O", 0.6175, 0.0217, 0.2166], ["O", 0.9333, 0.6095, 0.1025], ["Zr", 0.0635, 0.4472, 0.7182], ["O", 0.1856, 0.3492, 0.2242], ["Zr", 0.1127, 0.9802, 0.1608], ["O", 0.966, 0.2241, 0.881], ["Zr", 0.4612, 0.5031, 0.1752], ["O", 0.3611, 0.9817, 0.5366], ["O", 0.1167, 0.6216, 0.3108], ["O", 0.2865, 0.0757, 0.7811], ["Zr", 0.3346, 0.233, 0.6735], ["Ca", 0.4678, 0.9629, 0.0983], ["O", 0.7475, 0.2588, 0.6359], ["O", 0.7403, 0.7452, 0.9393], ["Zr", 0.7512, 0.8378, 0.54], ["Zr", 0.0866, 0.8746, 0.8068], ["O", 0.8509, 0.2527, 0.4056], ["Zr", 0.2992, 0.4171, 0.9052], ["Zr", 0.2543, 0.6842, 0.6624], ["O", 0.8218, 0.1425, 0.2049], ["Zr", 0.076, 0.5053, 0.1679], ["O", 0.4178, 0.5659, 0.9439], ["O", 0.0573, 0.3752, 0.4072], ["Zr", 0.8566, 0.1453, 0.0154], ["Zr", 0.5841, 0.6493, 0.9521], ["O", 0.7165, 0.2682, 0.0397], ["O", 0.398, 0.8838, 0.3279], ["O", 0.0421, 0.0434, 0.7419], ["O", 0.7635, 0.1232, 0.8501], ["Zr", 0.463, 0.8249, 0.4926], ["Zr", 0.2606, 0.7513, 0.3036], ["O", 0.8179, 0.9673, 0.0264], ["Zr", 0.8826, 0.1606, 0.718], ["O", 0.0925, 0.1055, 0.3264], ["O", 0.9725, 0.3089, 0.6406], ["Zr", 0.5244, 0.3691, 0.4299], ["O", 0.4104, 0.7863, 0.6766], ["Ca", 0.8136, 0.4507, 0.0201], ["O", 0.4211, 0.3296, 0.813], ["Zr", 0.8311, 0.3821, 0.5249], ["Ca", 0.0092, 0.9547, 0.4928], ["O", 0.1413, 0.5473, 0.5722], ["Ca", 0.5744, 0.2067, 0.8805], ["Zr", 0.6348, 0.2084, 0.2048], ["Zr", 0.0008, 0.6117, 0.4641], ["O", 0.8727, 0.5233, 0.3856], ["O", 0.5888, 0.9241, 0.601], ["O", 0.1917, 0.544, 0.0366], ["O", 0.1838, 0.3077, 0.7715], ["Zr", 0.1305, 0.1445, 0.8889], ["O", 0.2292, 0.2566, 0.9891], ["O", 0.4636, 0.7857, 0.993], ["Zr", 0.7805, 0.9552, 0.2377], ["O", 0.4937, 0.1426, 0.6725], ["O", 0.7972, 0.9707, 0.4132], ["O", 0.0333, 0.1348, 0.0923], ["O", 0.3936, 0.3827, 0.0721], ["Ca", 0.7266, 0.9239, 0.8308], ["O", 0.3209, 0.7023, 0.477], ["O", 0.2245, 0.1889, 0.5198], ["O", 0.5341, 0.995, 0.8745], ["O", 0.3717, 0.6606, 0.1862], ["O", 0.3849, 0.4604, 0.3381], ["O", 0.7004, 0.5327, 0.8563], ["O", 0.2279, 0.5404, 0.7814], ["Zr", 0.2368, 0.3485, 0.4141], ["O", 0.3777, 0.3649, 0.5491], ["O", 0.1629, 0.9005, 0.3543], ["O", 0.8294, 0.9991, 0.6387], ["O", 0.9515, 0.3717, 0.1491], ["O", 0.3496, 0.2171, 0.332]]}, "structure_after_r2scan": {"lattice_angstrom": [[11.053, 0.087, 0.318], [0.087, 11.109, -0.228], [0.318, -0.228, 11.057]], "sites_fractional": [["O", 0.6202, 0.5687, 0.1064], ["Zr", 0.3146, 0.2361, 0.1481], ["Ca", 0.7318, 0.6124, 0.287], ["O", 0.1292, 0.9696, 0.9609], ["Zr", 0.8833, 0.7768, 0.0596], ["Zr", 0.2795, 0.0575, 0.3875], ["O", 0.2432, 0.7704, 0.8383], ["O", 0.9584, 0.8916, 0.1906], ["Zr", 0.3011, 0.7039, 0.9948], ["O", 0.2055, 0.8111, 0.1246], ["O", 0.9215, 0.5412, 0.6314], ["O", 0.9217, 0.7706, 0.4775], ["O", 0.9659, 0.5098, 0.8571], ["O", 0.6652, 0.4482, 0.5187], ["Zr", 0.9799, 0.2523, 0.2818], ["Zr", 0.8421, 0.6321, 0.7911], ["O", 0.4898, 0.1809, 0.096], ["O", 0.5983, 0.4023, 0.2639], ["O", 0.7438, 0.7868, 0.1857], ["Ca", 0.6693, 0.1124, 0.5362], ["O", 0.117, 0.7684, 0.6422], ["Zr", 0.4405, 0.9724, 0.7293], ["O", 0.5817, 0.2154, 0.3956], ["O", 0.7571, 0.7562, 0.6974], ["O", 0.9581, 0.7755, 0.8725], ["O", 0.2856, 0.0536, 0.1732], ["O", 0.6279, 0.7431, 0.433], ["O", 0.606, 0.0295, 0.221], ["O", 0.9246, 0.6117, 0.1147], ["Zr", 0.0714, 0.4426, 0.7176], ["O", 0.1781, 0.3574, 0.2329], ["Zr", 0.114, 0.9815, 0.1577], ["O", 0.9617, 0.2297, 0.8883], ["Zr", 0.4595, 0.5022, 0.1891], ["O", 0.3641, 0.9947, 0.5301], ["O", 0.1187, 0.6233, 0.3115], ["O", 0.2845, 0.072, 0.781], ["Zr", 0.3353, 0.223, 0.6701], ["Ca", 0.468, 0.9639, 0.0957], ["O", 0.7526, 0.2572, 0.6512], ["O", 0.7432, 0.7384, 0.9419], ["Zr", 0.7491, 0.8319, 0.5378], ["Zr", 0.0928, 0.8717, 0.8031], ["O", 0.8474, 0.2433, 0.414], ["Zr", 0.2993, 0.4162, 0.9042], ["Zr", 0.2647, 0.6717, 0.6543], ["O", 0.8128, 0.1473, 0.2079], ["Zr", 0.073, 0.509, 0.1692], ["O", 0.4205, 0.5635, 0.9249], ["O", 0.0406, 0.3741, 0.4186], ["Zr", 0.8532, 0.1438, 0.0182], ["Zr", 0.5863, 0.6391, 0.9531], ["O", 0.7167, 0.2718, 0.0442], ["O", 0.399, 0.8835, 0.3171], ["O", 0.0421, 0.0384, 0.7516], ["O", 0.7653, 0.1153, 0.8571], ["Zr", 0.4638, 0.8315, 0.4795], ["Zr", 0.2597, 0.7558, 0.3007], ["O", 0.8143, 0.9653, 0.0302], ["Zr", 0.8852, 0.1573, 0.7217], ["O", 0.0848, 0.1091, 0.3208], ["O", 0.9766, 0.3048, 0.648], ["Zr", 0.5265, 0.3798, 0.4439], ["O", 0.4085, 0.7911, 0.6619], ["Ca", 0.8262, 0.4421, 0.0073], ["O", 0.4213, 0.3217, 0.8096], ["Zr", 0.8386, 0.378, 0.5344], ["Ca", 0.987, 0.9666, 0.4622], ["O", 0.1595, 0.523, 0.5564], ["Ca", 0.5756, 0.2071, 0.8782], ["Zr", 0.6276, 0.215, 0.2089], ["Zr", 0.0039, 0.6087, 0.4697], ["O", 0.8724, 0.5291, 0.3937], ["O", 0.5883, 0.9254, 0.5936], ["O", 0.1885, 0.5461, 0.0329], ["O", 0.1839, 0.3036, 0.7775], ["Zr", 0.1279, 0.1453, 0.8953], ["O", 0.2301, 0.2571, 0.9918], ["O", 0.4661, 0.7823, 0.9888], ["Zr", 0.7682, 0.9606, 0.2339], ["O", 0.4982, 0.1379, 0.675], ["O", 0.7859, 0.9651, 0.4093], ["O", 0.0303, 0.1363, 0.0905], ["O", 0.3907, 0.3915, 0.0756], ["Ca", 0.7287, 0.9193, 0.8394], ["O", 0.3243, 0.7074, 0.4658], ["O", 0.217, 0.1944, 0.5207], ["O", 0.5325, 0.9935, 0.8743], ["O", 0.369, 0.6568, 0.178], ["O", 0.3799, 0.4661, 0.3527], ["O", 0.7085, 0.5276, 0.8495], ["O", 0.2322, 0.5328, 0.7739], ["Zr", 0.2279, 0.3607, 0.4269], ["O", 0.3738, 0.3622, 0.5575], ["O", 0.1631, 0.9089, 0.3545], ["O", 0.8345, 0.0009, 0.631], ["O", 0.9497, 0.3759, 0.1524], ["O", 0.3431, 0.2238, 0.3295]]}, "run_times": ["r²SCAN and HSE06 on the channel's crystal in our DFT code (4 atoms): 11 s on 16 vCPUs (Intel Xeon).", "melt, quench and vibrations of the glass with PET-MAD, 6 runs (98 atoms): 1,842 to 2,009 s each on 4 vCPUs (AMD EPYC).", "r²SCAN relaxation of the glass in our DFT code, 6 runs (98 atoms): 168 to 707 s each on 16 vCPUs (AMD EPYC, Intel Xeon).", "levels of the glass in our DFT code, once with HSE06 and twice with dielectric-dependent PBE0, 6 runs (98 atoms): 200 to 255 s each on 16 vCPUs (AMD EPYC).", "melt and quench of the insulator on the channel with PET-MAD, 10 runs (289 atoms): 650 to 1,430 s each on 16 vCPUs (AMD EPYC, Intel Xeon).", "r²SCAN relaxation of the stack in our DFT code, 10 runs (379 atoms): 449 to 1,597 s each on 16 vCPUs (AMD EPYC, Intel Xeon)."]}